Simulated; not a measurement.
{"formula": "CsNH2SO3", "space_group": "P2_1/c", "property": "effective masses", "method": {"name": "r²SCAN without spin–orbit coupling or phonons, as the bare bands' conductivity masses, averaged over each edge's carriers at 300 K", "program": "The DFT code and BoltzTraP2 26.3.1", "known_error": "We have no test on bands as narrow as its holes', whose masses depend strongly on the functional, and whose real carriers often hop as small polarons, while in our tests the electrons' masses of 12 semiconductors were 8% off HSE06's."}, "notes": ["A carrier's mass is the harmonic mean over directions.", "The distance to the next band is the least at one k-point, among the states within 0.1 eV of the edge.", "Values are capped at 50 mₑ. A heavier mass is only rough, and the interpolation's noise can make it far too light.", "Coordinates of k are in the reciprocal axes of the conventional cell.", "The remaining notes are on the crystal's structure and ground state.", "The gap in r²SCAN is typically 20 to 30% too narrow, by our tests."], "caution": "The crystal's structure or ground state is in some doubt; see the notes after the results.", "structure": {"cell": {"a": 8.231, "b": 7.61, "c": 8.431, "beta": 116.14}, "sites": [["Cs", "4e", 0.1846, 0.1449, 0.4433], ["N", "4e", 0.3573, 0.5325, 0.6443], ["H", "4e", 0.3663, 0.6084, 0.7481], ["H", "4e", 0.4841, 0.0104, 0.1693], ["S", "4e", 0.277, 0.6509, 0.4605], ["O", "4e", 0.105, 0.7209, 0.4431], ["O", "4e", 0.2581, 0.525, 0.3218], ["O", "4e", 0.4064, 0.7089, 0.9764]], "relaxed_in": "r²SCAN", "starting_structure": "a measured one from the Crystallography Open Database"}, "values": {"electron_mass_mₑ": 0.5, "electron_masses_by_direction_mₑ": {"at 12° from c": 0.47, "at 12° from the normal to the bc plane": 0.51, "along b": 0.52}, "electron_density_of_states_mass_mₑ": 0.49, "effective_density_of_conduction_states_at_300_K_per_cm3": 8.6e+18, "conduction_bottom_at": "Γ", "distance_to_the_next_conduction_band_eV": 1.34, "hole_mass_mₑ": 9.7, "hole_masses_by_direction_mₑ": {"along b": 6.2, "at 2° from c": 7.2, "at 2° from the normal to the bc plane": "over 50"}, "hole_density_of_states_mass_mₑ": 8.7, "effective_density_of_valence_states_at_300_K_per_cm3": 6.5e+20, "valence_top_at": "zone-boundary point k = (0.5, 0, 0)", "distance_to_the_next_valence_band_eV": 0.0}, "ground_state": {"method": "r²SCAN", "program": "dft", "energy_above_hull_meV_per_atom": 60, "magnetic_order": "none"}, "notes_on_the_results": {"notes": ["Holes, whose edge lies at the zone-boundary point k = (0.5, 0, 0): 6.21 mₑ along b, 7.21 at 2° from c and 100 at 2° from the normal to the bc plane, with a harmonic mean of 9.69. Their density-of-states mass, with all bands and valleys, is 8.74 mₑ. At the edge's own wavevector, the next band lies 0.13 eV lower. Among the states within 0.1 eV of the edge, that vertical distance falls to zero.", "The remaining notes are on the crystal's structure and ground state.", "Learned potentials relaxed some other structures of this formula and put them higher, and DFT didn't calculate them, so one may still be lower."]}, "run_times": {"this_property": ["r²SCAN single point with band energies, 5 runs (32 atoms, 3×3×3 k-mesh): from 12 s (bands at 40 k-points) to 55 s (bands at 320 k-points) on 16 vCPUs (AMD EPYC), summing to 2.5 min.", "BoltzTraP2, band interpolation and Boltzmann transport (32 atoms, 9 bands, 433 irreducible k-points): 7 s on 4 vCPUs (AMD EPYC).", "Together these used 40 vCPU-minutes."]}}